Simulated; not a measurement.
{"formula": "NbV4Ni4P4", "space_group": "I4/m", "property": "magnetic ground state among collinear orders", "method": {"name": "r²SCAN", "program": "dft", "known_error": "On metals of V to Ni other than oxides and halides in our tests, it told rightly whether a magnet has a net moment or is an antiferromagnet in 82 of 96, made strong magnets' net moments 14% too large on average, and gave moments to 13 of 22 that have no magnetic order. Its competing phases and elements may have used any of our builds. Put on one zero, their energies agreed within 0.13 meV per atom in nine of ten, but about one magnetic run in fifty ended in another state."}, "notes": ["The moments are spins alone, and a site's is that within a sphere whose radius is about 0.4 of its atom's shortest bond.", "Plain r²SCAN's moments in the antiferromagnetic metals that we tested were about right where the measured ones are large, but 1 to 2 μB too high where those are about 2 μB or less. Plain r²SCAN also gives moments, small or large, to many metals that have no magnetic order."], "caution": "Some of these results are doubtful; see the notes after them.", "structure": {"cell": {"a": 9.611, "c": 3.394}, "sites": [["Nb", "2a", 0, 0, 0], ["V", "8h", 0.3057, 0.3703, 0], ["Ni", "8h", 0.1089, 0.588, 0], ["P", "8h", 0.0618, 0.2552, 0]], "relaxed_in": "r²SCAN", "starting_structure": "a calculated one, made by putting other elements into a structure from the Materials Project or the Crystallography Open Database and relaxing it with the learned potential PET-OMat"}, "values": {"magnetic_order": "antiferromagnetic", "kind_of_order_is_decided_in_this_method": false, "net_moment_μB_per_formula_unit": 0.0, "site_moments_μB": {"V": [0.47, -0.47, 0.27, -0.27], "Ni": [0.04, -0.04, 0.0]}, "list_of_orders": [{"order": "the ground state's order (spins opposed in all of the V–V pairs at 3.06 Å and half at 3.18 Å)", "energy_meV_per_magnetic_atom": -1.7}, {"order": "spins opposed in all of the V–V pairs at 3.06 Å and none at 3.18 Å (0.3 μB on V)", "energy_meV_per_magnetic_atom": -0.9}, {"order": "no moments", "energy_meV_per_magnetic_atom": 0}]}, "ground_state": {"method": "r²SCAN", "program": "dft", "energy_above_hull_meV_per_atom": 48}, "notes_on_the_results": {"notes": ["By their coarse meshes of k-points, the list's energies can be several meV off.", "The magnetic order is undecided, since the lowest states are too close to rank with confidence. The values are for one of them. Spins are opposed in all of the V–V pairs at 3.06 Å and in half at 3.18 Å. Only some starts reach its moments, and DFT often gives such a metal moments that the real one lacks, so this one's may not be real.", "This is the lowest state found from 11 collinear starts. The list's distances and energies, per V, are from rougher runs with fewer k-points, on the structure relaxed from parallel spins. With the full k-points, and relaxed only where that promised a gain, this state lies 1.7 meV per V below the state without moments. Relaxing this order promised next to no gain, so its structure is the one to which the parallel start relaxed."]}}